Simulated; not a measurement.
{"material": "amorphous SiO₂/largely crystalline HfO₂ with an oxide layer of 50% V and 50% W", "family": "dipole layers between amorphous silica and largely crystalline hafnia", "design": {"dopant": "V", "codopant": "W", "share": 50}, "added_cations_1e14_per_cm2": {"V": 3.63, "W": 3.63}, "method": "Learned potentials made this structure. NEP89 quenched the two films, and PET-MAD relaxed them, and then, with every mass set to 25 u, melted the middle of the stack at 5000 K, held it at 3200 K for 4.5 ps, cooled it to 1400 K in 9 ps and then to 100 K, and relaxed it. r²SCAN at 500 eV (PAW, Γ point, dipole correction) then relaxed it for up to 12 steps, towards 0.12 eV/Å. Atoms tagged 0 stayed where the potentials put them, and those tagged 2 moved as one body. The undoped stacks' and crystalline oxides' values were calculated beforehand in the DFT code, with the same PAW files. A threshold shift is the vacuum step of a blank, which is the same stack with a layer of HfO₂, less this stack's. Each film's order is measured by the strongest Bragg peak of its outermost 12 cations, which is 1 in a perfect crystal. With only that many atoms, even a glass has a sizeable peak by chance. They are mostly atoms that are held during the melt, so either film can be less ordered nearer the layer. A cell counts only if a chain of bonds to oxygen joins the silica to the hafnia. By our own rule, a bond is within 1.25 times the sum of two covalent radii, or 3.1 Å for Ag, Cd, Hg, Tl, Pb, Bi and Po. This test wasn't applied to the blank's cells, or to those of the check against measurements.", "check_against_measurements": "This method missed its check: for six elements, differences between mean shifts were 0.32 V off, where 0.25 was allowed and predicting no change gives 0.44. That supports a large change's direction, and not its size. The other quantities are unchecked. No measured shift was compared for V. No measured shift was compared for W.", "limits": "There is no silicon channel, gate metal or fixed charge, and the layer was put at the interface by hand. The potentials have no explicit long-range electrostatics. PET-MAD's energies favour large dipoles more than r²SCAN's do, so it probably exaggerates differences between layers. The slab's free faces can set its gap. The melt's height is fixed by an assumed volume for each oxide, which the added thickness mostly repeats.", "zero_of_the_shifts": "The blank only adds HfO₂ to HfO₂, which should shift nothing, yet its vacuum step lies 0.26 ± 0.05 V from that of the stack with no layer, for an unknown cause. So the zero of these shifts is unsure by about that much, and those from the blank were mostly more negative than the measured ones. This layer's mean shift is negative from the blank and positive from the stack with no layer, so the calculation doesn't show which way it moves a threshold.", "threshold_shift_of_all_cells_V": {"mean": -0.227, "standard_error": 0.069, "cells": 107, "mean_from_the_stack_with_no_layer": 0.031}, "r2SCAN": {"vacuum_step_hafnia_less_silica_eV": -1.17, "slab_gap_eV": 1.756, "highest_filled_state_shares": {"O": 0.94, "Si": 0.0, "Hf": 0.06, "V": 0.0, "W": 0.0}, "lowest_empty_state_shares": {"O": 0.25, "Si": 0.0, "Hf": 0.03, "V": 0.7, "W": 0.02}, "threshold_shift_V": 0.204, "largest_force_left_eV_per_angstrom": 0.235, "dopants": {"V": {"effective_coordination_number": 3.74, "oxygen_bond_angstrom": 1.709, "share_of_its_oxygens_on_Si": 0.13, "share_of_its_oxygens_on_Hf": 0.53}, "W": {"effective_coordination_number": 4.67, "oxygen_bond_angstrom": 1.856, "share_of_its_oxygens_on_Si": 0.14, "share_of_its_oxygens_on_Hf": 0.62}}, "strongest_Bragg_peak_of_the_outermost": {"Hf": 1.0, "Si": 0.46}, "fewest_bonds_to_cut_to_part_the_films": 6, "Si_O_Si_bridges": 45, "oxygens_on_one_Si": 6, "O_O_bonds": 0}, "HSE06_on_that_structure": {"vacuum_step_hafnia_less_silica_eV": -1.264, "slab_gap_eV": 2.947}, "structure_from_the_learned_potentials": {"cell_angstrom": [10.5, 10.5, 30.0], "elements": "O Si Si Si O O O Si O O O O O O O Si O O Si Si O O Si O O Si O O Si O Si O Si O Si O O O Si O O O O O Si Si O O O Si O O O O Si O O Si O O O O O Si O Si O Si Si Si O O O O Hf O O O Hf Hf O Hf O Hf Hf O O Hf O O O O Hf O O O O Hf Hf O O O Hf O O Hf O O O O Hf O Hf Hf O O Hf Hf Hf O O O O O O O O O Hf O O Hf Hf Hf Hf O O O O Hf O O O O O O O O O O V O W O O V V O O O O O V O O O O W W O O O W O", "tags": "000101011001010100111011011100010111100000010000100101010111101011000101121212111112222212121112122222221121222112121211212212111121221211222111111111111111111111111111111111", "positions_angstrom": [[7.743, 0.365, 5.408], [9.655, 6.299, 8.027], [7.18, 1.645, 6.283], [9.631, 5.744, 10.991], [1.966, 5.513, 5.61], [2.689, 4.026, 9.476], [10.245, 7.582, 7.242], [2.487, 9.159, 10.139], [1.115, 2.48, 10.839], [6.762, 8.245, 5.214], [7.498, 1.3, 7.861], [10.032, 0.492, 10.575], [8.402, 5.485, 7.376], [6.455, 7.894, 10.998], [0.429, 5.288, 7.949], [9.19, 0.61, 11.961], [3.124, 0.401, 6.635], [3.268, 7.054, 7.373], [0.403, 10.096, 14.214], [1.723, 3.958, 10.738], [4.252, 4.804, 13.853], [9.973, 4.476, 5.657], [3.322, 5.617, 12.77], [4.446, 6.514, 12.028], [5.882, 6.712, 7.201], [0.988, 7.592, 12.309], [8.279, 9.762, 12.11], [7.082, 10.211, 9.981], [1.796, 0.036, 7.505], [5.55, 1.588, 6.084], [4.544, 6.226, 7.959], [1.485, 8.073, 10.827], [3.195, 3.532, 8.051], [9.226, 6.493, 9.595], [7.865, 3.457, 12.419], [8.366, 2.019, 11.908], [6.181, 9.647, 19.288], [1.057, 1.199, 8.399], [6.973, 10.341, 8.41], [4.412, 6.795, 5.074], [4.245, 4.676, 7.577], [9.366, 8.758, 5.223], [4.045, 2.17, 8.16], [2.643, 4.402, 11.963], [7.913, 9.271, 5.803], [8.308, 4.665, 5.979], [7.144, 5.593, 5.176], [2.264, 9.379, 8.55], [8.506, 4.722, 11.63], [2.872, 6.86, 5.795], [5.365, 10.351, 8.052], [4.799, 6.403, 9.519], [7.734, 9.245, 7.452], [3.991, 8.691, 10.486], [6.051, 6.814, 5.589], [0.454, 4.918, 10.657], [7.751, 3.126, 5.953], [6.858, 9.425, 11.379], [2.221, 0.279, 17.386], [1.728, 0.412, 14.662], [2.133, 0.139, 10.701], [1.903, 3.441, 7.039], [10.051, 6.839, 12.117], [0.908, 4.65, 6.516], [0.773, 8.853, 13.271], [4.92, 7.388, 10.778], [0.64, 10.018, 6.534], [0.274, 8.526, 6.042], [4.538, 0.976, 7.202], [0.964, 1.086, 10.069], [1.712, 7.989, 5.405], [5.737, 9.921, 12.42], [6.218, 3.524, 12.321], [2.199, 5.884, 23.104], [10.033, 2.519, 20.712], [10.172, 2.388, 22.898], [0.65, 0.707, 21.232], [2.2, 9.384, 23.107], [2.1, 0.532, 19.54], [4.698, 5.909, 20.776], [6.135, 0.788, 21.13], [7.267, 4.168, 19.678], [2.976, 5.916, 19.31], [3.665, 9.383, 24.504], [6.33, 0.64, 23.403], [7.445, 2.391, 23.105], [4.917, 5.889, 22.92], [6.33, 7.638, 23.403], [1.158, 4.921, 17.646], [4.96, 0.637, 24.877], [2.104, 6.662, 13.014], [7.776, 4.14, 24.921], [9.919, 9.253, 20.831], [6.042, 4.102, 21.348], [9.559, 7.26, 16.83], [7.442, 9.389, 23.108], [3.532, 7.639, 21.039], [3.665, 2.382, 24.505], [8.922, 2.388, 24.485], [10.214, 7.638, 24.852], [7.774, 0.641, 24.92], [10.17, 5.887, 22.898], [3.664, 5.883, 24.502], [4.917, 9.388, 22.921], [7.651, 9.805, 15.233], [5.876, 10.088, 14.371], [2.517, 7.632, 24.921], [0.324, 6.709, 19.109], [2.517, 4.133, 24.92], [4.96, 7.634, 24.878], [1.085, 0.633, 23.386], [6.452, 1.091, 17.577], [2.264, 3.896, 19.28], [1.085, 4.133, 23.383], [8.765, 4.26, 21.083], [2.517, 0.632, 24.926], [5.086, 2.735, 17.399], [8.922, 5.887, 24.485], [9.844, 6.007, 20.825], [3.519, 4.04, 20.882], [10.216, 4.135, 24.853], [5.959, 7.614, 21.315], [10.213, 0.638, 24.853], [4.96, 4.136, 24.879], [4.639, 6.54, 16.714], [4.918, 2.39, 22.922], [3.394, 9.388, 19.28], [8.853, 5.369, 18.822], [2.134, 7.798, 19.564], [8.785, 7.633, 20.815], [2.2, 2.382, 23.107], [4.8, 9.246, 20.806], [1.084, 7.634, 23.383], [8.921, 9.387, 24.485], [4.578, 2.328, 20.898], [7.444, 5.888, 23.106], [5.916, 5.58, 19.278], [8.394, 2.321, 19.468], [7.775, 7.638, 24.92], [6.33, 4.139, 23.404], [10.17, 9.388, 22.898], [0.783, 9.422, 19.37], [3.484, 0.62, 21.091], [9.31, 4.54, 16.362], [2.193, 7.51, 17.418], [0.859, 7.598, 21.301], [8.118, 3.55, 14.072], [3.72, 2.191, 13.132], [3.671, 4.229, 17.588], [10.054, 0.653, 13.327], [6.043, 7.131, 15.944], [3.478, 2.162, 19.002], [2.828, 5.889, 16.969], [4.218, 9.916, 15.506], [8.605, 10.032, 17.724], [10.066, 5.941, 17.748], [8.685, 9.095, 16.428], [2.308, 5.644, 15.372], [5.747, 3.564, 15.528], [7.046, 3.81, 17.452], [5.926, 2.517, 19.371], [7.205, 5.87, 15.318], [2.939, 0.495, 15.924], [0.807, 4.209, 20.951], [8.53, 0.046, 20.26], [5.708, 7.966, 14.562], [6.07, 1.548, 14.181], [7.69, 4.226, 15.763], [5.058, 3.047, 13.719], [0.906, 2.306, 19.229], [7.055, 8.006, 16.917], [3.783, 1.977, 16.008], [7.047, 0.731, 19.319], [10.175, 9.562, 15.561]]}, "structure_after_r2SCAN": {"cell_angstrom": [10.5, 10.5, 30.0], "elements": "O Si Si Si O O O Si O O O O O O O Si O O Si Si O O Si O O Si O O Si O Si O Si O Si O O O Si O O O O O Si Si O O O Si O O O O Si O O Si O O O O O Si O Si O Si Si Si O O O O Hf O O O Hf Hf O Hf O Hf Hf O O Hf O O O O Hf O O O O Hf Hf O O O Hf O O Hf O O O O Hf O Hf Hf O O Hf Hf Hf O O O O O O O O O Hf O O Hf Hf Hf Hf O O O O Hf O O O O O O O O O O V O W O O V V O O O O O V O O O O W W O O O W O", "tags": "000101011001010100111011011100010111100000010000100101010111101011000101121212111112222212121112122222221121222112121211212212111121221211222111111111111111111111111111111111", "positions_angstrom": [[7.743, 0.365, 5.408], [9.655, 6.299, 8.027], [7.18, 1.645, 6.283], [9.674, 5.865, 11.021], [1.966, 5.513, 5.61], [2.673, 4.089, 9.441], [10.245, 7.582, 7.242], [2.49, 9.213, 10.14], [1.11, 2.559, 10.795], [6.762, 8.245, 5.214], [7.498, 1.3, 7.861], [9.942, 0.67, 10.509], [8.402, 5.485, 7.376], [6.419, 8.034, 11.165], [0.429, 5.288, 7.949], [9.234, 0.784, 11.971], [3.124, 0.401, 6.635], [3.268, 7.054, 7.373], [0.74, 10.313, 14.05], [1.746, 4.024, 10.732], [4.125, 4.887, 13.93], [9.973, 4.476, 5.657], [3.293, 5.648, 12.748], [4.394, 6.596, 12.037], [5.882, 6.712, 7.201], [1.025, 7.675, 12.273], [8.323, 9.935, 12.137], [7.104, 10.228, 9.976], [1.796, 0.036, 7.505], [5.55, 1.588, 6.084], [4.544, 6.226, 7.959], [1.531, 8.072, 10.776], [3.195, 3.532, 8.051], [9.248, 6.524, 9.589], [7.967, 3.666, 12.604], [8.407, 2.189, 12.106], [6.122, 10.56, 19.276], [1.057, 1.199, 8.399], [6.973, 10.341, 8.41], [4.412, 6.795, 5.074], [4.245, 4.676, 7.577], [9.366, 8.758, 5.223], [4.045, 2.17, 8.16], [2.753, 4.374, 11.919], [7.913, 9.271, 5.803], [8.308, 4.665, 5.979], [7.144, 5.593, 5.176], [2.264, 9.379, 8.55], [8.574, 4.846, 11.67], [2.872, 6.86, 5.795], [5.365, 10.351, 8.052], [4.826, 6.518, 9.514], [7.734, 9.245, 7.452], [4.005, 8.803, 10.517], [6.051, 6.814, 5.589], [0.531, 5.058, 10.75], [7.751, 3.126, 5.953], [6.881, 9.579, 11.438], [2.435, 1.126, 17.278], [2.057, 0.664, 14.515], [2.056, 0.172, 10.703], [1.903, 3.441, 7.039], [10.029, 7.045, 12.089], [0.908, 4.65, 6.516], [1.071, 8.991, 13.196], [4.918, 7.484, 10.807], [0.64, 10.018, 6.534], [0.274, 8.526, 6.042], [4.538, 0.976, 7.202], [0.926, 1.152, 10.053], [1.712, 7.989, 5.405], [5.827, 10.25, 12.452], [6.336, 3.79, 12.613], [2.321, 6.756, 23.136], [10.199, 3.425, 20.779], [10.294, 3.261, 22.93], [0.717, 1.556, 21.232], [2.322, 10.256, 23.139], [2.207, 1.367, 19.558], [4.872, 6.756, 20.797], [6.283, 1.638, 21.206], [7.406, 4.979, 19.73], [3.19, 6.726, 19.282], [3.788, 10.255, 24.536], [6.452, 1.512, 23.434], [7.567, 3.263, 23.137], [5.039, 6.761, 22.952], [6.452, 8.51, 23.435], [1.437, 5.696, 17.566], [5.082, 1.509, 24.909], [1.981, 6.569, 12.942], [7.898, 5.012, 24.953], [10.064, 10.058, 20.844], [6.16, 4.929, 21.378], [9.778, 7.742, 16.728], [7.564, 10.262, 23.14], [3.646, 8.458, 21.047], [3.787, 3.255, 24.536], [9.044, 3.26, 24.517], [10.336, 8.511, 24.884], [7.896, 1.513, 24.952], [10.293, 6.76, 22.929], [3.786, 6.755, 24.534], [5.039, 10.261, 22.953], [7.918, 10.203, 15.07], [6.08, 10.455, 14.39], [2.639, 8.505, 24.953], [0.513, 7.451, 19.073], [2.64, 5.005, 24.952], [5.083, 8.507, 24.91], [1.208, 1.506, 23.417], [6.812, 1.912, 17.62], [2.457, 4.697, 19.264], [1.207, 5.005, 23.415], [8.892, 5.128, 21.169], [2.639, 1.505, 24.957], [5.28, 3.51, 17.362], [9.044, 6.759, 24.517], [10.004, 6.827, 20.834], [3.662, 4.862, 20.88], [10.338, 5.007, 24.885], [6.074, 8.502, 21.342], [10.335, 1.51, 24.885], [5.083, 5.009, 24.911], [4.973, 7.185, 16.93], [5.04, 3.262, 22.954], [3.468, 10.237, 19.316], [9.098, 6.009, 18.866], [2.268, 8.61, 19.564], [8.939, 8.441, 20.811], [2.322, 3.254, 23.139], [4.874, 10.092, 20.85], [1.207, 8.506, 23.415], [9.043, 10.26, 24.517], [4.706, 3.157, 20.927], [7.566, 6.761, 23.138], [6.152, 6.471, 19.357], [8.494, 3.086, 19.707], [7.897, 8.51, 24.951], [6.452, 5.011, 23.435], [10.292, 10.26, 22.93], [0.911, 10.236, 19.374], [3.566, 1.471, 21.135], [9.542, 5.019, 16.497], [2.464, 8.347, 17.44], [0.99, 8.454, 21.304], [8.418, 3.922, 14.185], [3.996, 2.2, 13.059], [3.879, 4.954, 17.57], [10.328, 0.8, 13.158], [6.352, 7.588, 16.008], [3.592, 2.934, 19.017], [3.12, 6.736, 17.008], [4.482, 10.536, 15.697], [9.053, 10.53, 17.481], [10.297, 6.541, 17.753], [9.0, 9.539, 16.265], [2.756, 6.65, 15.354], [6.062, 4.126, 15.546], [7.169, 4.636, 17.53], [6.018, 3.351, 19.363], [7.561, 6.406, 15.262], [3.161, 1.102, 15.813], [0.969, 5.087, 20.988], [8.619, 0.645, 19.977], [5.837, 8.378, 14.654], [6.275, 1.907, 14.456], [7.936, 4.753, 15.806], [5.066, 3.22, 13.904], [1.034, 3.179, 19.256], [7.326, 8.551, 16.906], [4.049, 2.665, 15.748], [7.153, 1.54, 19.381], [10.511, 9.872, 15.409]]}, "notes_on_the_results": {"note": "This is one small cell. Its step scatters from cell to cell by 0.6 to 1.2 V, depending on the layer, so only the mean of many is a prediction. A state's shares are as the DFT code divides it among the atoms, and another division would give other shares. In 26 of the 107 cells in the mean, cutting 3 bonds or fewer would part the two films. The other 81 have a mean shift of −0.27 ± 0.08 V."}, "run_times": ["melt and quench of 2 cells with the learned potential PET-MAD, 64 runs (174 atoms): 2,150 to 5,982 s each on 4 vCPUs (AMD EPYC, Intel Xeon).", "r²SCAN relaxation, 128 runs (174 atoms): 134 to 1,128 s each on 16 vCPUs (AMD EPYC, Intel Xeon).", "HSE06 single point (174 atoms): 727 s on 16 vCPUs (AMD EPYC)."]}